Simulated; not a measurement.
{"formula": "YIn", "space_group": "Pm-3m", "property": "surface energy and work function", "of": {"face": "(1 1 1)", "termination": "half a plane of In, with Y at 1.08 Å beneath it as cut"}, "method": {"name": "r²SCAN on a slab", "program": "dft", "known_error": "In our r²SCAN tests, work functions were 0.2 eV too low on average and up to 0.7 (37 faces of 16 crystals), and five elements' mean surface energies within 21% of measurement; compounds' are untested."}, "notes": ["The surface stress is rough: in our test on one face of a metal, it went from 0.8 to 1.9 N/m with the mesh and the thickness.", "The cut leaves half of one plane on each side, and a face that ends in a whole plane can have very different values.", "The cut breaks 24.6 Y–In (3.25 Å) and 12.3 Y–Y (3.75 Å) bonds per nm², for the two new faces together.", "The slab is bare and stoichiometric. A learned potential (PET-OMat) chose its cut and starting positions, from which r²SCAN relaxed it. A reconstruction may have been missed, and no other thickness was tried.", "The remaining notes are on the crystal's structure and ground state.", "A real form can lie above another if it is made at high pressure or temperature. DFT can also misrank two forms, as r²SCAN puts rutile above anatase, and hcp Co above bcc."], "structure": {"cell": {"a": 3.754}, "sites": [["Y", "1a", 0, 0, 0], ["In", "1b", 0.5, 0.5, 0.5]], "relaxed_in": "r²SCAN", "starting_structure": "a measured one from the Crystallography Open Database", "slab": {"atoms": 28, "thickness_A": 15.2, "surface_cell": {"a": 5.31, "b": 9.2, "gamma": 90.0}}}, "values": {"surface_energy_J_per_m2": 1.05, "work_function_eV": 3.68, "tensile_surface_stress_averaged_over_directions_N_per_m": 1.2, "outer_atoms_move_out_from_slab_middle_A": {"In": -0.23}}, "ground_state": {"method": "r²SCAN", "program": "dft", "energy_above_hull_meV_per_atom": 17, "magnetic_order": "none"}, "notes_on_the_results": {"notes": ["Another cut of this face gives 1.1 J/m², as the mean of its two sides.", "The remaining notes are on the crystal's structure and ground state.", "The crystal lies 17 meV per atom above another structure of this formula, one built by analogy with a form of YAl, in space group Cmcm."]}, "run_times": {"this_property": ["The learned potential PET-OMat, first guess at the structure, which DFT may not use (2 atoms): 10 s on 4 vCPUs (AMD EPYC).", "The learned potential PET-OMat, screening and relaxations of candidate slabs, 3 runs (at most 112 atoms): from 21 s (1 face) to 52 s (8 faces) on 16 vCPUs (AMD EPYC), summing to 1.9 min.", "r²SCAN relaxation in a fixed cell, 3 runs (cell with vacuum): from 12 s (14 atoms, 49 k-points, 4 steps) to 44 s (28 atoms, 28 k-points, 5 steps) on 16 vCPUs (AMD EPYC), summing to 69 s.", "r²SCAN relaxation in a fixed cell (8 atoms, 100 k-points, cell with vacuum, 3 steps): 20 s on 4 vCPUs (AMD EPYC).", "r²SCAN single point, 2 runs (cell with vacuum): 17 s (12 atoms, 165 k-points) and 46 s (28 atoms, 66 k-points) on 16 vCPUs (AMD EPYC).", "r²SCAN single point, 6 runs: from 10 s (2 atoms, 4,050 k-points) to 49 s (4 atoms, 1,980 k-points) on 4 vCPUs (AMD EPYC), summing to 2.8 min.", "Together these used 79 vCPU-minutes.", "These runs were for 4 cuts of its faces together."]}}